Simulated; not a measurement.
{"material": "amorphous SiO₂/largely crystalline HfO₂ with an oxide layer of 50% Ge and 50% Ti", "family": "dipole layers between amorphous silica and largely crystalline hafnia", "design": {"dopant": "Ge", "codopant": "Ti", "share": 50}, "added_cations_1e14_per_cm2": {"Ge": 3.63, "Ti": 3.63}, "method": "Learned potentials made this structure. NEP89 quenched the two films, and PET-MAD relaxed them, and then, with every mass set to 25 u, melted the middle of the stack at 5000 K, held it at 3200 K for 4.5 ps, cooled it to 1400 K in 9 ps and then to 100 K, and relaxed it. r²SCAN at 500 eV (PAW, Γ point, dipole correction) then relaxed it for up to 12 steps, towards 0.12 eV/Å. Atoms tagged 0 stayed where the potentials put them, and those tagged 2 moved as one body. The undoped stacks' and crystalline oxides' values were calculated beforehand in the DFT code, with the same PAW files. A threshold shift is the vacuum step of a blank, which is the same stack with a layer of HfO₂, less this stack's.", "check_against_measurements": "This method missed its check: for six elements, differences between mean shifts were 0.32 V off, where 0.25 was allowed and predicting no change gives 0.44. That supports a large change's direction, and not its size. The other quantities are unchecked. No measured shift was compared for Ge. Measured with Ti alone, in other stacks: about +0.25 V for 1 nm of its oxide (Maeng et al., Applied Physics Letters 96, 082905, 2010).", "limits": "There is no silicon channel, gate metal or fixed charge, and the layer was put at the interface by hand. The potentials have no explicit long-range electrostatics. PET-MAD's energies favour large dipoles more than r²SCAN's do, so it probably exaggerates differences between layers. The slab's free faces can set its gap. The melt's height is fixed by an assumed volume for each oxide, which the added thickness mostly repeats.", "note": "This is one small glass. Its step scatters from glass to glass by 0.6 to 1.2 V, depending on the layer, so only the mean of many is a prediction. A state's shares are as the DFT code divides it among the atoms, and another division would give other shares.", "zero_of_the_shifts": "The blank only adds HfO₂ to HfO₂, which should shift nothing, yet its vacuum step lies 0.26 ± 0.05 V from that of the stack with no layer, for an unknown cause. So the zero of these shifts is unsure by about that much, and those from the blank were mostly more negative than the measured ones. This layer's mean shift is negative from the blank and positive from the stack with no layer, so the calculation doesn't show which way it moves a threshold.", "threshold_shift_of_all_cells_V": {"mean": -0.12, "standard_error": 0.07, "cells": 124, "mean_from_the_stack_with_no_layer": 0.134}, "r2SCAN": {"vacuum_step_hafnia_less_silica_eV": -1.018, "slab_gap_eV": 3.064, "highest_filled_state_shares": {"O": 0.96, "Si": 0.0, "Hf": 0.04, "Ge": 0.0, "Ti": 0.0}, "lowest_empty_state_shares": {"O": 0.18, "Si": 0.0, "Hf": 0.02, "Ge": 0.01, "Ti": 0.78}, "threshold_shift_V": -0.662, "largest_force_left_eV_per_angstrom": 0.083, "dopants": {"Ge": {"effective_coordination_number": 3.97, "oxygen_bond_angstrom": 1.742, "share_of_its_oxygens_on_Si": 0.38, "share_of_its_oxygens_on_Hf": 0.5}, "Ti": {"effective_coordination_number": 4.39, "oxygen_bond_angstrom": 1.866, "share_of_its_oxygens_on_Si": 0.33, "share_of_its_oxygens_on_Hf": 0.47}}, "Si_O_Si_bridges": 40, "oxygens_on_one_Si": 16, "O_O_bonds": 0}, "structure_from_the_learned_potentials": {"cell_angstrom": [10.5, 10.5, 29.0], "elements": "O O Si O O Si O Si Si O O O Si O O O O O O O O O O Si O O O O O Si Si O Si Si O O O O Si O O O O Si Si O Si Si Si O O Si Si O Si O O O Si O O O Si O Si O O Si O O O Si O O Hf O O O Hf O Hf O O O O O O Hf O O Hf O O O O O Hf O Hf O Hf O Hf O Hf Hf O Hf Hf Hf O Hf O O Hf O O Hf O Hf O Hf O O O O O O O O Hf Hf O Hf O O O O Hf O Hf O O O O Ge O O Ti O Ti O O O O O O O O O Ge Ti Ge Ge O O O Ti", "tags": "101110010000011110111100011001100101111000100010100000101101001000011010121221211211122112111121122211222212222121212122112212211112111222211212111111111111111111111111", "positions_angstrom": [[8.831, 10.267, 13.182], [4.267, 9.809, 8.745], [1.635, 1.284, 11.609], [0.424, 5.065, 14.443], [0.14, 0.708, 11.531], [1.011, 0.326, 6.697], [6.202, 9.382, 6.824], [9.805, 5.908, 19.691], [4.406, 6.244, 7.166], [1.91, 1.123, 5.596], [3.037, 5.492, 7.557], [6.726, 3.792, 5.137], [10.164, 8.204, 6.585], [1.026, 6.588, 10.153], [0.247, 8.643, 12.127], [5.167, 6.58, 12.908], [8.52, 3.083, 11.659], [7.624, 4.59, 7.555], [2.53, 0.805, 10.337], [8.177, 9.685, 15.918], [1.697, 2.898, 11.602], [2.354, 8.788, 10.106], [8.337, 10.475, 7.815], [10.288, 6.881, 9.126], [7.386, 8.302, 8.863], [2.087, 4.066, 9.362], [8.742, 9.577, 10.683], [5.408, 3.419, 7.418], [9.9, 5.67, 8.12], [3.616, 1.716, 13.632], [6.74, 6.963, 12.848], [10.489, 1.35, 7.403], [3.357, 1.663, 6.123], [2.759, 3.878, 10.826], [8.288, 2.269, 6.483], [3.07, 5.148, 11.814], [4.198, 3.142, 10.602], [2.701, 7.534, 12.535], [8.004, 8.175, 10.327], [9.252, 4.658, 5.633], [2.946, 2.609, 7.404], [0.332, 9.541, 5.972], [4.64, 1.312, 12.47], [2.288, 4.052, 7.732], [7.985, 3.82, 6.164], [8.599, 2.178, 9.119], [7.696, 2.704, 10.319], [4.647, 9.438, 7.204], [2.755, 10.083, 9.286], [0.233, 6.815, 5.95], [1.908, 10.267, 7.922], [6.268, 4.406, 8.408], [8.918, 1.454, 7.721], [4.84, 5.424, 5.8], [3.578, 6.224, 12.956], [10.433, 8.205, 8.199], [6.973, 3.373, 17.691], [6.781, 3.998, 9.865], [7.622, 9.087, 7.478], [9.078, 6.99, 10.202], [4.16, 0.255, 6.35], [5.475, 5.844, 8.375], [9.749, 9.908, 11.903], [4.175, 7.852, 6.956], [10.364, 5.351, 6.588], [8.543, 8.26, 6.425], [1.026, 4.237, 6.731], [5.315, 2.412, 11.516], [5.98, 3.481, 12.553], [4.233, 2.712, 5.206], [6.49, 1.66, 10.684], [5.255, 3.833, 5.822], [9.662, 3.75, 16.891], [6.61, 0.667, 23.803], [10.388, 5.624, 16.298], [6.613, 4.166, 23.813], [1.359, 0.665, 23.804], [0.026, 7.345, 20.222], [2.655, 9.407, 23.435], [5.433, 8.088, 15.816], [2.207, 6.107, 19.404], [9.38, 2.415, 22.044], [1.378, 7.296, 16.261], [7.638, 5.622, 12.95], [5.24, 0.619, 20.198], [9.052, 7.667, 23.856], [6.658, 5.913, 21.851], [4.96, 10.144, 16.037], [6.11, 6.235, 17.661], [6.655, 9.416, 21.846], [6.322, 5.995, 19.575], [10.452, 0.638, 20.245], [2.603, 0.225, 19.731], [5.279, 7.632, 20.191], [6.659, 2.423, 21.849], [3.32, 6.303, 17.835], [9.633, 2.28, 19.503], [1.407, 5.911, 21.851], [2.657, 2.41, 23.437], [6.611, 7.668, 23.805], [7.992, 10.493, 17.788], [2.792, 4.385, 20.08], [7.906, 9.413, 23.43], [4.127, 9.409, 22.044], [10.493, 0.664, 22.33], [7.908, 2.413, 23.434], [6.099, 10.416, 14.367], [7.907, 5.914, 23.437], [2.656, 5.908, 23.439], [10.492, 7.664, 22.331], [3.8, 7.661, 23.862], [5.973, 2.314, 19.127], [3.805, 4.159, 23.863], [4.106, 2.395, 18.529], [5.241, 7.661, 22.334], [3.063, 9.254, 15.432], [4.13, 5.911, 22.051], [2.719, 2.428, 19.848], [1.359, 7.66, 23.807], [10.496, 4.164, 22.334], [1.053, 2.227, 15.013], [4.289, 9.394, 19.626], [9.052, 0.661, 23.855], [9.378, 9.415, 22.038], [9.628, 1.401, 17.595], [3.8, 0.656, 23.857], [1.41, 2.42, 21.85], [9.394, 7.453, 16.293], [2.593, 8.098, 19.795], [1.735, 0.784, 16.922], [3.487, 7.327, 16.167], [5.246, 4.163, 22.338], [7.858, 1.359, 19.41], [7.24, 7.432, 16.605], [1.067, 2.639, 18.748], [4.132, 2.413, 22.05], [1.405, 9.412, 21.848], [9.055, 4.162, 23.857], [5.241, 0.661, 22.332], [5.696, 4.148, 20.097], [1.079, 9.45, 19.724], [1.362, 4.163, 23.812], [9.963, 4.303, 20.219], [9.38, 5.914, 22.047], [8.284, 6.102, 19.307], [1.551, 7.828, 11.283], [6.944, 7.799, 11.477], [4.188, 9.202, 17.726], [1.824, 3.97, 14.75], [7.45, 8.657, 18.183], [0.67, 2.335, 16.902], [7.372, 7.882, 14.067], [0.049, 9.304, 18.004], [8.162, 5.543, 16.03], [3.311, 3.272, 13.791], [6.183, 0.684, 17.366], [3.818, 1.116, 15.112], [2.265, 0.838, 13.096], [1.638, 4.161, 16.521], [0.387, 5.801, 18.405], [7.623, 9.659, 14.261], [1.902, 0.257, 15.24], [0.186, 8.611, 16.413], [7.947, 3.835, 16.373], [7.792, 3.107, 14.786], [0.398, 9.73, 15.108], [3.252, 5.942, 14.552], [7.635, 3.833, 13.094]]}, "structure_after_r2SCAN": {"cell_angstrom": [10.5, 10.5, 29.0], "elements": "O O Si O O Si O Si Si O O O Si O O O O O O O O O O Si O O O O O Si Si O Si Si O O O O Si O O O O Si Si O Si Si Si O O Si Si O Si O O O Si O O O Si O Si O O Si O O O Si O O Hf O O O Hf O Hf O O O O O O Hf O O Hf O O O O O Hf O Hf O Hf O Hf O Hf Hf O Hf Hf Hf O Hf O O Hf O O Hf O Hf O Hf O O O O O O O O Hf Hf O Hf O O O O Hf O Hf O O O O Ge O O Ti O Ti O O O O O O O O O Ge Ti Ge Ge O O O Ti", "tags": "101110010000011110111100011001100101111000100010100000101101001000011010121221211211122112111121122211222212222121212122112212211112111222211212111111111111111111111111", "positions_angstrom": [[8.774, 10.131, 13.239], [4.267, 9.809, 8.745], [1.487, 1.172, 11.546], [0.271, 4.632, 14.339], [-0.028, 0.652, 11.482], [1.011, 0.326, 6.697], [6.202, 9.382, 6.824], [9.454, 5.341, 19.521], [4.406, 6.244, 7.166], [1.91, 1.123, 5.596], [3.037, 5.492, 7.557], [6.726, 3.792, 5.137], [10.164, 8.204, 6.585], [1.043, 6.575, 10.11], [0.229, 8.616, 12.051], [5.054, 6.383, 12.84], [8.384, 2.881, 11.678], [7.624, 4.59, 7.555], [2.394, 0.761, 10.272], [8.091, 9.307, 15.848], [1.567, 2.786, 11.588], [2.44, 8.736, 10.142], [8.337, 10.475, 7.815], [10.288, 6.881, 9.126], [7.386, 8.302, 8.863], [2.024, 4.023, 9.348], [8.575, 9.475, 10.778], [5.408, 3.419, 7.418], [9.9, 5.67, 8.12], [3.516, 1.377, 13.555], [6.623, 6.728, 12.738], [10.489, 1.35, 7.403], [3.357, 1.663, 6.123], [2.655, 3.743, 10.812], [8.288, 2.269, 6.483], [2.976, 4.979, 11.812], [4.063, 2.958, 10.569], [2.603, 7.37, 12.563], [7.933, 8.064, 10.329], [9.252, 4.658, 5.633], [2.946, 2.609, 7.404], [0.332, 9.541, 5.972], [4.571, 1.059, 12.386], [2.288, 4.052, 7.732], [7.985, 3.82, 6.164], [8.599, 2.178, 9.119], [7.604, 2.615, 10.29], [4.647, 9.438, 7.204], [2.745, 10.034, 9.279], [0.233, 6.815, 5.95], [1.908, 10.267, 7.922], [6.268, 4.406, 8.408], [8.918, 1.454, 7.721], [4.84, 5.424, 5.8], [3.47, 6.042, 12.959], [10.433, 8.205, 8.199], [6.818, 2.846, 17.668], [6.741, 3.952, 9.861], [7.622, 9.087, 7.478], [9.082, 6.956, 10.201], [4.16, 0.255, 6.35], [5.475, 5.844, 8.375], [9.653, 9.824, 11.918], [4.175, 7.852, 6.956], [10.364, 5.351, 6.588], [8.543, 8.26, 6.425], [1.026, 4.237, 6.731], [5.19, 2.215, 11.452], [5.828, 3.286, 12.496], [4.233, 2.712, 5.206], [6.377, 1.564, 10.55], [5.255, 3.833, 5.822], [9.475, 3.235, 16.68], [6.228, 0.059, 23.623], [10.186, 5.148, 16.18], [6.231, 3.558, 23.632], [0.977, 0.057, 23.623], [-0.388, 6.796, 20.053], [2.272, 8.799, 23.254], [5.299, 7.689, 15.645], [1.916, 5.464, 19.308], [8.998, 1.806, 21.864], [1.213, 6.872, 16.305], [7.502, 5.382, 12.906], [4.872, 0.021, 20.034], [8.669, 7.058, 23.675], [6.276, 5.305, 21.671], [4.788, 9.686, 15.902], [5.77, 5.749, 17.418], [6.273, 8.808, 21.666], [5.958, 5.387, 19.339], [10.117, 0.03, 20.069], [2.264, -0.403, 19.55], [4.918, 7.008, 20.011], [6.277, 1.815, 21.669], [3.08, 5.679, 17.799], [9.355, 1.727, 19.358], [1.025, 5.303, 21.671], [2.275, 1.802, 23.257], [6.229, 7.06, 23.624], [7.834, 9.908, 17.744], [2.504, 3.741, 19.986], [7.524, 8.805, 23.249], [3.745, 8.801, 21.864], [10.111, 0.056, 22.149], [7.525, 1.804, 23.253], [5.982, 10.092, 14.322], [7.525, 5.305, 23.256], [2.273, 5.3, 23.258], [10.11, 7.055, 22.15], [3.418, 7.052, 23.681], [5.71, 1.696, 18.994], [3.423, 3.551, 23.683], [3.838, 1.793, 18.356], [4.859, 7.053, 22.153], [2.908, 8.822, 15.323], [3.747, 5.303, 21.87], [2.466, 1.794, 19.69], [0.976, 7.052, 23.626], [10.114, 3.556, 22.154], [0.844, 1.776, 14.878], [3.932, 8.776, 19.49], [8.669, 0.053, 23.674], [8.996, 8.807, 21.858], [9.35, 0.928, 17.46], [3.417, 0.047, 23.676], [1.027, 1.812, 21.67], [9.2, 6.969, 16.031], [2.236, 7.489, 19.642], [1.492, 0.266, 16.766], [3.358, 6.889, 16.243], [4.864, 3.555, 22.157], [7.592, 0.77, 19.331], [7.033, 6.926, 16.442], [0.801, 2.068, 18.62], [3.75, 1.805, 21.87], [1.023, 8.803, 21.667], [8.673, 3.554, 23.677], [4.859, 0.053, 22.151], [5.358, 3.552, 19.913], [0.722, 8.844, 19.562], [0.98, 3.555, 23.631], [9.631, 3.735, 20.043], [8.997, 5.305, 21.867], [7.931, 5.484, 19.115], [1.554, 7.783, 11.271], [6.819, 7.526, 11.346], [3.947, 8.56, 17.578], [1.624, 3.48, 14.67], [7.266, 8.058, 18.037], [0.43, 1.829, 16.768], [7.298, 7.649, 13.917], [-0.347, 8.831, 17.837], [7.966, 5.038, 15.995], [3.212, 2.925, 13.789], [5.986, 0.111, 17.31], [3.66, 0.679, 14.993], [2.154, 0.573, 12.95], [1.444, 3.662, 16.437], [0.09, 5.231, 18.284], [7.537, 9.398, 14.208], [1.746, -0.232, 15.084], [-0.038, 8.147, 16.252], [7.73, 3.32, 16.308], [7.514, 2.679, 14.7], [0.262, 9.223, 14.929], [3.169, 5.694, 14.525], [7.47, 3.594, 13.094]]}, "run_times": ["melt and quench of 2 cells with the learned potential PET-MAD, 64 runs (168 atoms): 2,103 to 5,665 s each on 4 vCPUs (AMD EPYC, Intel Xeon).", "r²SCAN relaxation, 126 runs (168 atoms): 106 to 608 s each on 16 vCPUs (AMD EPYC, Intel Xeon).", "HSE06 single point, 4 runs (168 atoms): 455 to 755 s each on 16 vCPUs (AMD EPYC)."]}